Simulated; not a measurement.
{"fragment": "Cl", "formula": "Cl", "covered_by": "I*, 6 in the cell, or 4.8 a nm²", "face": "tetragonal WSi₂(112)", "about": "Part of a network of reactions for the thermal atomic layer deposition of WSi2 on itself. The slab was cut from the crystal at rev-vdW-DF2's lattice (a = 3.226, c = 7.858 Å), and is 8.4 Å thick, with its lowest 57% of atoms held and Si outermost. In rev-vdW-DF2 it had the lowest surface energy of 19 endings of 9 low-index faces that aren't polar, each in its smallest cell, at chemical potentials midway between those of the film's equilibria with its two neighbouring solids. In rev-vdW-DF2's tests of this slab with Cl, CO and an adatom, a finer k-mesh than the energies' moved an energy of adsorption by up to 0.005 eV (0.3%), a wider cell (where the site was the same) by 0.04 eV (2.4%), and more held layers by 0.09 eV (5.5%), where the percentages are of those energies' mean size. Its outer atoms shift off their symmetric places, in patterns that lie within 0.02 eV a cell of one another. The film is taken to be this form of the crystal, though it may grow in another, or be amorphous.", "method": "Plane-wave PAW DFT in our DFT code. rev-vdW-DF2 made the structures and vibrations, from starts that learned potentials proposed, and r²SCAN+rVV10, optB88-vdW and RPBE are single points on those structures. optB88-vdW is close kin to rev-vdW-DF2, so their agreement shows little. RPBE has no dispersion, so it binds large fragments too weakly, to the slab and to each other. A star marks what is adsorbed. Energies are electronic, with no zero-point energy unless they say so. PET-MAD ran with D3 dispersion. The slab is W24Si60, with its lowest 48 atoms held, in a cell of 1.24 nm² by 25 Å, with a dipole correction. Its k-mesh is 2×2 shifted for structures and 3×3 for energies, which are extrapolated from a Gaussian smearing of 0.2 eV. Each energy had a search for lower electronic states. rev-vdW-DF2's also tested for a magnet, and the other methods have spin only where it found one. In a bond or a structure the slab's atoms are marked (s) and the layer's (l), and z is from the slab's highest atom under the layer alone. Atoms count as bonded within 1.22 times the sum of their covalent radii plus 0.1 Å, and hollows of different stacking aren't told apart. Wavenumbers are with the slab held still, so by the reduced mass the stretch of a bond to one of its atoms is too low, by up to about half where that atom is much the lighter. The layer is held still too, so the stretch of a heavy atom's bond to one of its light atoms can be several times too low. The layer's copies are spectators, and whatever the equation names is added to them. Every structure has that same count, which stay whole on the slab but are arranged anew, and its energy is taken against the layer alone, as its own search arranged it, which needn't be the lowest way. What is added can squeeze the spectators into the rest of a small cell, which can cost more than on a wide face at this coverage. Only a metal atom that is added, bare or in a complex, may bond to spectators, and not if one of its ligands is their like. Any other bond to one counts as another species, and so as another step. Whether such a layer would form, or last at a process's temperature, isn't tested here.", "the_layer_alone_in_rev-vdW-DF2": {"copies_by_their_bonds": {"I to 1 Si": 6}}, "known_errors": ["Against 9 binding energies of H, O and small molecules on Ru, Rh and Ir, derived from measurements, the mean absolute error was 0.33 eV (29% of the mean size) in rev-vdW-DF2, 0.49 (43%) in r²SCAN+rVV10, 0.33 (29%) in optB88-vdW and 0.29 (25%) in RPBE. In rev-vdW-DF2, all of them were too strong. RPBE's error is mostly that of NH₃ and two alkanes, which it binds too weakly or not at all. In rev-vdW-DF2, 7 differences between them of over 0.2 eV (0.61 on average) were 25% off, and 100% had the right sign. So rev-vdW-DF2 missed our pass mark (0.2 eV and 25%, with differences under 50% off and 85% right in sign). Trends between faces are barely tested. No measured case had a halogen, a precursor or a large ligand, or was on Mo or a compound.", "That check is of clean faces. Among spectators only two values were checked, water's binding among O on Ru and CO's barrier to burning among O on Rh (with 0.44 of a layer, against the measured 0.5), and the mean absolute error was 0.18 eV (20% of the mean size) in rev-vdW-DF2, 0.33 (37%) in r²SCAN+rVV10, 0.18 (21%) in optB88-vdW and 0.27 (30%) in RPBE. These are too few for a pass.", "A lower arrangement may exist. A fragment that is no step's reactant has seldom had such a start.", "Of 161 random states and tops on covered faces, a search twice as long from another seed found one lower by over 0.1 eV for 29 (18%), by 1.12 eV at most, and only a higher one for 25. It found one for 1 of the 2 that had none.", "In 14 random cases with no spin in the narrower cells, VASP's r²SCAN+rVV10 gave the saddles' heights over their two ends within 0.008 eV of this program's on average (1.0% of their mean size), and 0.04 eV at worst."], "search": "The learned potential PET-MAD relaxed 68 starts, and then 32 changes to the lowest. Some were set aside, as it bonded to a spectator (6 starts). Another learned potential relaxed the lowest again. DFT relaxed 5 of the proposed structures.", "reaction": "Cl(g) → Cl*", "its_energy_eV": {"covered": {"rev-vdW-DF2": -2.84, "r²SCAN+rVV10": -2.91, "optB88-vdW": -2.79, "RPBE": -1.98, "range": "0.93 eV, 35% of their mean size (0.12 eV without RPBE)", "signs": "agree"}, "clean": {"rev-vdW-DF2": -3.82, "r²SCAN+rVV10": -3.93, "optB88-vdW": -3.8, "RPBE": -3.49}}, "rise_from_the_clean_face_eV": {"rev-vdW-DF2": 0.98, "r²SCAN+rVV10": 1.02, "optB88-vdW": 1.01, "RPBE": 1.51, "range": "0.53 eV, 47% of their mean size (0.04 eV without RPBE)", "signs": "agree"}, "in_rev-vdW-DF2": {"bonded": "Cl to 1 Si", "bonded_on_the_clean_face": "Cl to 1 Si", "bonds_to_the_slab_Å": {"Cl1–Si(s)": [2.09]}, "bader_charge_e": -0.73, "work_function_eV": {"the_layer_alone": 5.3, "with_it": 5.18}, "to_the_nearest_spectators_Å": ["Cl1–I(l) 3.67", "Cl1–I(l) 3.70", "Cl1–I(l) 3.86"], "structure_Å": "Cl1 0.00 0.00 2.23; Si(s) -0.66 0.22 0.26; I(l) -3.55 0.12 1.29; I(l) 1.80 -3.23 2.49; I(l) 1.62 3.50 2.49"}, "notes_on_the_results": {"doubts": ["Cl*, with the layer, moves an atom of the slab by about 1.14 Å, so it doesn't simply lie on the face as that was cut."]}, "run_times": ["a search for a fragment's layers with the learned potential PET-MAD (102 atoms): 2,948 s on 16 vCPUs (AMD EPYC).", "anneals by molecular dynamics, and relaxations with a learned potential, and not DFT (90 atoms): 122 s on one shared H100.", "relaxations with a learned potential, and not DFT, 2 runs (90 to 91 atoms): 1 s each on one shared H100.", "rev-vdW-DF2 relaxation of a slab in our DFT code, 9 runs (90 to 91 atoms): 60 to 207 s each on 16 vCPUs (AMD EPYC, Intel Xeon).", "rev-vdW-DF2 single point on a slab in our DFT code, with a search for lower electronic states, 3 runs (90 to 91 atoms): 49 to 382 s each on 16 vCPUs (AMD EPYC, Intel Xeon).", "a search for a fragment's poses with the learned potential PET-MAD (85 atoms): 104 s on 16 vCPUs (AMD EPYC).", "a search for a fragment's poses among spectators with the learned potential PET-MAD (91 atoms): 205 s on 16 vCPUs (Intel Xeon).", "r²SCAN+rVV10 single point on a slab in our DFT code, with a search for lower electronic states, 2 runs (90 to 91 atoms): 179 to 284 s each on 16 vCPUs (AMD EPYC, Intel Xeon).", "optB88-vdW single point on a slab in our DFT code, with a search for lower electronic states, 2 runs (90 to 91 atoms): 45 to 52 s each on 16 vCPUs (AMD EPYC).", "RPBE single point on a slab in our DFT code, with a search for lower electronic states, 2 runs (90 to 91 atoms): 42 s each on 16 vCPUs (AMD EPYC).", "rev-vdW-DF2 force constants of an adsorbate by finite differences in our DFT code (91 atoms): 81 s on 16 vCPUs (AMD EPYC)."]}